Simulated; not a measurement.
{"formula": "ZnSbF5", "space_group": "C2/c", "property": "band gap", "method": {"name": "HSE06, without phonons or spin–orbit coupling, but for the values that name the coupling", "program": "dft"}, "notes": ["The change that spin–orbit coupling makes to the gap is from HSE06 made self-consistent with it.", "Coordinates of k are in the reciprocal axes of the conventional cell."], "caution": "The crystal's structure or ground state is in some doubt; see the notes after the results.", "values": {"band_gap_eV": 5.89, "gap_type": "direct", "valence_top_at": "zone-boundary point k = (0.5, 0.5, 0)", "conduction_bottom_at": "zone-boundary point k = (0.5, 0.5, 0)", "least_direct_gap_eV": 5.89, "band_gap_with_spin_orbit_eV": 5.85, "least_direct_gap_with_spin_orbit_eV": 5.85}, "structure": {"cell": {"a": 8.247, "b": 6.887, "c": 7.644, "beta": 109.52}, "sites": [["Zn", "4a", 0, 0, 0], ["Sb", "4e", 0, 0.4947, 0.25], ["F", "4e", 0, 0.0602, 0.25], ["F", "8f", 0.051, 0.3044, 0.5881], ["F", "8f", 0.2511, 0.0619, 0.0832]], "relaxed_in": "r²SCAN", "starting_structure": "a calculated one from the Alexandria database"}, "ground_state": {"method": "r²SCAN", "program": "dft", "energy_above_hull_meV_per_atom": 64, "band_gap_eV": 4.81, "band_gap_with_spin_orbit_eV": 4.77, "magnetic_order": "none"}, "notes_on_the_results": {"notes": ["The conduction bands are as low at a point near k = (0.51, 0.4, 0.07), to within 0.01 eV.", "The remaining notes are on the crystal's structure and ground state.", "Another structure of this formula, one from the Materials Project in space group P2_1/c, lies 28 meV per atom below the crystal."], "on_the_method": {"known_error": "In our tests on ten ionic halides to which it gave 4 to 6 eV, HSE06 was 1.1 to 2.6 eV narrower than the measured band gap."}}, "run_times": {"this_property": ["HSE06 single point with band energies, 2 runs (14 atoms): 8 s (18 k-points, bands at 2 k-points) and 14 s (30 k-points, bands at 5 k-points) on 16 vCPUs (AMD EPYC).", "HSE06+SOC single point with band energies (14 atoms, 18 k-points, bands at 2 k-points): 56 s on 16 vCPUs (AMD EPYC).", "Together these used 21 vCPU-minutes."]}}